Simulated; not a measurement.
{"formula": "Mg2GaPN4", "space_group": "Pmn2_1", "property": "point defect", "of": {"defect": "Si on Ga's site"}, "method": {"name": "r²SCAN supercell at one k-point, searched from several starting structures in PBEsol, corrected for its size, and set against HSE06's band edges", "program": "VASP 6.6.1, with our DFT code for the band edges and the permittivity, and pydefect 0.10.1 for the correction", "known_error": "Twenty donors' levels were 0.15 eV from measured ones on average, but the seven deeper than 0.1 eV were 0.4 off and the worst 1.4; formation energies were 0.5 eV off for Schottky and Frenkel pairs, nearly all in halides, and a like calculation of neutral oxygen vacancies was 0.8 eV off."}, "notes": ["Charges from +1 to −1 were calculated, in a supercell of 64 atoms whose images lie 9.8 Å apart. There, at one mean-value k-point, away from Γ, VASP relaxed eleven defect structures with PBEsol, and then, with r²SCAN, the best at each charge that the defect held. A relaxation stops, often at its first step in the second functional, once it is predicted to gain under 4 meV more in the first or 8 meV in the second, and that gain is counted. One that runs out of steps may have up to 50 meV left. The size correction (after Kumagai and Oba) uses a static permittivity of 7.3 to 9.7 by axis.", "The remaining notes are on the crystal's structure and ground state.", "The gap in r²SCAN is typically 20 to 30% too narrow, by our tests."], "caution": "Some of these results are doubtful; see the notes after them.", "values": {"host_band_gap_eV": 4.05, "stable_charges": null, "transition_levels": [{"charges": "+1/0", "above_valence_band_eV": null, "below_conduction_band_eV": null}, {"charges": "0/-1", "above_valence_band_eV": null, "below_conduction_band_eV": null}], "formation_energy_with_fermi_level_at_valence_band_top_eV": {"+1": -1.33, "0": null, "-1": 5.37}, "formation_energy_with_fermi_level_in_mid_gap_eV": 0.7, "growth_for_these_energies": {"favours_the_defect": "most", "chemical_potentials_from_elements_at_0_K_eV": {"Si": -1.97, "Ga": -0.28}, "in_equilibrium_with": ["the phases into which the crystal would decompose, in its place", "N₂ gas at 1000 K and 1 bar", "solid GaN from the Materials Project", "solid Mg₂PN₃ from the Materials Project", "solid GaP from the Materials Project", "solid MgSiN₂ from the Materials Project"]}, "unpaired_electrons": {"+1": 0, "0": 1, "-1": 0}}, "structure": {"cell": {"a": 6.144, "b": 5.633, "c": 5.075}, "sites": [["Mg", "4b", 0.2479, 0.171, 0], ["Ga", "2a", 0, 0.3542, 0.4933], ["P", "2a", 0, 0.6644, 0.9904], ["N", "2a", 0, 0.3924, 0.1112], ["N", "2a", 0, 0.6553, 0.667], ["N", "4b", 0.2226, 0.8126, 0.089]], "relaxed_in": "r²SCAN", "starting_structure": "a calculated one from the Alexandria database"}, "ground_state": {"method": "r²SCAN", "program": "our DFT code", "energy_above_hull_meV_per_atom": 34, "magnetic_order": "none"}, "notes_on_the_results": {"notes": ["Aligned by the mean electrostatic potential, HSE06's valence-band top lies 0.68 eV below r²SCAN's, and its conduction-band bottom 0.24 eV above r²SCAN's, whose gap is 3.13 eV with the supercell's settings. Unless it is said below, a deep level stays put while those edges move, so its depth changes by that edge's shift.", "The charges' crossing (+1/−1) lies 3.35 eV above the valence-band top.", "At a charge of +1, it has 4 N at 1.74 to 1.82 Å, where Ga had 4 N at 1.91 to 2.01 Å. At a charge of −1, it has 4 N at 1.70 to 1.77 Å, where Ga had 4 N at 1.91 to 2.01 Å, and 2 N atoms have moved 0.7 to 0.8 Å towards the defect's site. At a charge of 0 the defect has the localised electron. 38% of its orbital is on one Ga, with 32% in all on two N nearby. The Ga's 4 bonds to N, of 1.91 to 2.09 Å, lengthen by between 0.07 and 0.21 Å.", "These energies put the crystal 34 meV per atom above its competing phases of other formulas, so it is taken as level with them, which narrows the chemical potentials' range or fixes them.", "The following capture's numbers are only for information, and aren't settled, since the energy of one of its two charges isn't. At a charge of 0 the defect can capture a hole from the valence-band top, which frees 3.07 eV. The atoms then move, by 2.6 amu^½ Å in mass-weighted distance, and give 1.31 eV to phonons, so the emission peaks at 1.76 eV. Of that relaxation, 0.28 eV is the correction for the cell's size, mostly for the ions' polarisation beyond it. The motion and its forces are only those within the cell. By the forces that set off that motion, the phonons' mean energy is 63 meV, and so the Huang–Rhys factor is 21. That makes the band 0.68 eV wide at half its height in the cold, and 0.74 eV at 300 K. The two states' parabolas cross 0.59 eV up, which is the classical barrier to capture without light. Any error in HSE06's gap passes into these energies.", "At a charge of 0 the electron is loosely trapped. In our tests such ones came out up to 1.1 eV deeper than in HSE06, so that charge's energy and levels aren't settled.", "These numbers aren't settled, and are only for information. The charges that came out stable are +1, 0 and −1. With the Fermi level at the valence-band top, the formation energy came out at 1.74 eV at a charge of 0. A localised carrier's energy is from an orbital of the distorted cell without it, and moves with its band edge from r²SCAN to HSE06. Counted from the valence-band top, the runs put the level (+1/0) at 3.07 eV and the level (0/−1) at 3.63 eV.", "N₂ is taken as no richer than at 1000 K and 1 bar, and all else is at 0 K. With the Fermi level less than 1.33 eV above the valence-band top its energy is below zero, so it would form until it had pushed the Fermi level back.", "Only the nearest neighbours are listed, so longer bonds may be left out. HSE06 often makes so wide a gap too narrow, by a few tenths of an eV or, in the widest, by over 2 eV, so levels may lie further from one edge or both than is given, and one just inside the true gap may be missed. The edges' error also passes into the formation energies of charged states, and of those with a shallow or localised carrier."]}, "run_times": {"this_property": ["Our DFT code, r²SCAN single point (16 atoms, 54 k-points): 19 s on 4 vCPUs (Intel Xeon Platinum 8375C).", "Our DFT code, HSE06 single point with band energies (16 atoms, 36 k-points, bands at 1 k-point): 40 s on 16 vCPUs (AMD EPYC).", "Our DFT code, r²SCAN single point with band energies (16 atoms, 108 k-points, bands at 4 k-points): 10 s on 4 vCPUs (Intel Xeon 6975P-C).", "Our DFT code, r²SCAN DFPT Γ-point phonons, permittivity and Born charges with their ground state (16 atoms, 54 k-points, further k-points of its own for the field's response): 47 s on 16 vCPUs (AMD EPYC).", "pydefect, finite-size charge corrections, 15 runs: 2 to 4 s each on 4 vCPUs (AMD EPYC), summing to 46 s.", "Its runs, timed or not, include those on the perfect crystal, and any on an element, but not those behind its hull of competing phases."]}}